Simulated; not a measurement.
{"formula": "Cd3BeTe4", "space_group": "P-43m", "property": "Pockels effect", "method": {"name": "r²SCAN perturbation theory for χ⁽²⁾, the Raman tensors and the Born charges, and r²SCAN+rVV10 finite displacements for the vibrations at Γ, in a clamped cell at 0 K and at low optical frequency", "program": "The DFT code, with our own scripts for combining those by Veithen, Gonze and Ghosez's formula", "known_error": "In our tests on ten bulk crystals with gaps over 1.5 eV in r²SCAN, a main entry was typically 16% from the measured one and 0.6 to 1.3 times it, but three or four times off against films of AlN and GaN, and other entries were rougher."}, "notes": ["r is in Voigt's notation, with x, y and z along a, b and c. Symmetry gives the entries that aren't listed, and all change sign in the inverted crystal.", "Each largest value is over all polarisations of the light and directions of the field. The field's sense, which isn't given, is the one that makes r positive, and its parts' signs follow that.", "A field E changes the refractive index n by −n³rE/2.", "A direction in square brackets is a lattice vector's.", "The values leave out spin–orbit coupling.", "The remaining notes are on the crystal's structure and ground state.", "The gap in r²SCAN+rVV10 is typically 20 to 30% too narrow, by our tests.", "With spin–orbit coupling a gap in r²SCAN+rVV10 is usually too narrow, so it needn't be nearer the real one than the gap without."], "structure": {"cell": {"a": 6.294}, "sites": [["Cd", "3c", 0, 0.5, 0.5], ["Be", "1a", 0, 0, 0], ["Te", "4e", 0.2278, 0.2278, 0.2278]], "relaxed_in": "r²SCAN+rVV10", "starting_structure": "a calculated one, made by putting other elements into a structure from the Materials Project or the Crystallography Open Database and relaxing it with the learned potential PET-OMat"}, "values": {"largest_r_pm_per_V": 4.52, "largest_n3r_pm_per_V": 91.3, "largest_n3r_over_the_permittivity_along_the_field_pm_per_V": 8.91, "of_the_largest_r": {"light_polarised": "along [111]", "field": "along [111]", "electrons_part_pm_per_V": 3.58, "ions_part_pm_per_V": 0.94, "clamped_permittivity_along_the_field": 10.2, "vibrations_that_give_most": [{"frequency_cm-1": 55, "part_pm_per_V": 1.02, "kinetic_energy": "49% on Cd and 49% on Te"}, {"frequency_cm-1": 394, "part_pm_per_V": -0.3, "kinetic_energy": "96% on Be"}, {"frequency_cm-1": 143, "part_pm_per_V": 0.23, "kinetic_energy": "63% on Cd and 36% on Te"}]}, "r_pm_per_V": {"r41": -3.91}, "electrons_parts_pm_per_V": {"r41": -3.1}, "ions_parts_pm_per_V": {"r41": -0.82}, "refractive_index": 2.723}, "ground_state": {"method": "r²SCAN+rVV10", "program": "dft", "energy_above_hull_meV_per_atom": 30, "magnetic_order": "none"}, "notes_on_the_results": {"notes": ["The electrons' response keeps r²SCAN's own gap, which is about 1.8 eV on its k-mesh, though a mesh can miss the band edges. The cell is clamped, as above its acoustic resonances, so the part that a piezoelectric strain adds is left out.", "The product n³r is largest for about the same light and field as r.", "The ratio of n³r to the clamped permittivity along the field is largest for about the same light and field as r."]}, "run_times": {"this_property": ["r²SCAN DFPT Raman tensors and χ⁽²⁾ with their ground state (8 atoms, 4×4×4 k-mesh, 7×7×7 k-mesh for the density and further k-points of its own for the field's response): 1.8 min on 16 vCPUs (AMD EPYC).", "r²SCAN+rVV10 finite-difference Γ-point phonons with their ground state (8 atoms, 54 k-points): 16 s on 16 vCPUs (AMD EPYC 9R45).", "r²SCAN DFPT permittivity and Born charges with their ground state (8 atoms, 54 k-points, further k-points of its own for the field's response): 75 s on 4 vCPUs (Intel Xeon 6975P-C).", "Together these used 38 vCPU-minutes."]}}